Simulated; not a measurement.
{"formula": "HgCr2S4", "space_group": "Fd-3m", "property": "optical phonons", "units": {"highest phonon at Γ without LO–TO splitting": "cm⁻¹", "highest phonon at Γ with LO–TO splitting": "cm⁻¹", "TO phonon at Γ": "cm⁻¹", "LO phonon at Γ": "cm⁻¹"}, "notes": ["The starting structure is a calculated one from the Materials Project, with 14 atoms in the primitive cell.", "The ground states with a U are in PBE+U (U = 2.8 eV on Cr).", "Each ground state has the lowest of a few collinear magnetic orders, which needn't be the real crystal's.", "A method without structure_from relaxed the crystal itself. Its time sums all of its runs on this crystal, with any search of magnetic orders. A method with structure_from starts from that ground state, whose runs its time leaves out, and so does one with relaxed_again_from, which then relaxes the crystal by its own method. Runs on elements and free atoms, which many crystals share, are mostly left out too. Machines differ, so like runs' times can differ severalfold. K-points are counted before symmetry."], "notes_on_several_methods": [{"methods": ["AM05", "BLYP", "PBE", "PBEsol", "revPBE", "RPBE", "optB86b-vdW", "optB88-vdW", "PBE+D3", "rev-vdW-DF2", "revPBE+D3", "rVV10", "vdW-DF-cx", "vdW-DF2", "vdW-DF3-opt2", "OFR2"], "note": "The ground state's runs didn't search the filling of the open d or f shell, so a state of lower energy, perhaps with a gap, may have been missed."}], "caution": "Some of these results are doubtful; see the notes after them.", "calculated": {"learned potentials": [{"method": "PET-OMat, harmonic, on a structure that the potential relaxed and DFT didn't", "program": "the learned potential PET-OMat", "relaxed_again_from": "r²SCAN", "calculation": "harmonic phonons in a learned potential", "values": {"highest phonon at Γ without LO–TO splitting": 359}, "vCPU_hours": 0.043, "longest_run": "phonopy, phonon spectrum and thermal properties from given force constants (14 atoms): 2 s on 4 vCPUs (AMD EPYC)"}], "the local density approximation": [{"method": "LDA", "program": "our DFT code", "structure_from": "LDA", "calculation": "lattice dynamics at Γ", "magnetic_order_of_its_ground_state": "antiferromagnetic", "values": {"highest phonon at Γ without LO–TO splitting": 391}, "vCPU_hours": 11, "longest_run": "Our DFT code, LDA DFPT Γ-point phonons with their ground state (28 atoms, 72 k-points, spin-polarised): 41 min on 16 vCPUs (AMD EPYC)"}, {"method": "LDA", "program": "our DFT code", "structure_from": "LDA", "calculation": "the dielectric response", "magnetic_order_of_its_ground_state": "antiferromagnetic", "qualified_as": {"TO phonon at Γ": "the highest polar mode's", "LO phonon at Γ": "the highest of several"}, "caution": "Some of these results are doubtful; see the notes after them.", "values": {"highest phonon at Γ with LO–TO splitting": 391, "TO phonon at Γ": 372, "LO phonon at Γ": 374}, "vCPU_hours": 40, "longest_run": "Our DFT code, LDA DFPT permittivity and Born charges with their ground state (28 atoms, 294 k-points, spin-polarised): 46 min on 32 vCPUs (AMD EPYC)", "notes_on_the_results": {"notes": ["The k-mesh may be coarse for the vibrations. It wasn't refined further, since a small error in their forces would change the static permittivity by under 4%.", "In LDA, whose gaps are usually too narrow, the least direct gap is only 0.41 eV, so ε∞, which screens the LO–TO splitting, may be too large."]}}], "GGAs": [{"method": "AM05", "program": "VASP 6.6.1", "structure_from": "AM05", "calculation": "lattice dynamics at Γ", "magnetic_order_of_its_ground_state": "ferromagnetic, undecided", "qualified_as": {"highest phonon at Γ with LO–TO splitting": "the same as without the splitting, since it is a metal in AM05"}, "values": {"highest phonon at Γ without LO–TO splitting": 370, "highest phonon at Γ with LO–TO splitting": 370}}, {"method": "BLYP", "program": "our DFT code", "structure_from": "BLYP", "calculation": "lattice dynamics at Γ", "magnetic_order_of_its_ground_state": "ferromagnetic", "qualified_as": {"highest phonon at Γ with LO–TO splitting": "the same as without the splitting, since it is a metal in BLYP"}, "values": {"highest phonon at Γ without LO–TO splitting": 342, "highest phonon at Γ with LO–TO splitting": 342}, "vCPU_hours": 1.9, "longest_run": "Our DFT code, BLYP DFPT Γ-point phonons with their ground state (14 atoms, 7×7×7 k-mesh, spin-polarised): 7.1 min on 16 vCPUs (AMD EPYC)"}, {"method": "PBE", "program": "our DFT code", "structure_from": "PBE", "calculation": "lattice dynamics at Γ", "magnetic_order_of_its_ground_state": "ferromagnetic", "qualified_as": {"highest phonon at Γ with LO–TO splitting": "the same as without the splitting, since it is a metal in PBE"}, "values": {"highest phonon at Γ without LO–TO splitting": 360, "highest phonon at Γ with LO–TO splitting": 360}, "vCPU_hours": 0.69, "longest_run": "Our DFT code, PBE DFPT Γ-point phonons with their ground state (14 atoms, 7×7×7 k-mesh, spin-polarised): 2.6 min on 16 vCPUs (AMD EPYC)"}, {"method": "PBEsol", "program": "our DFT code", "structure_from": "PBEsol", "calculation": "lattice dynamics at Γ", "magnetic_order_of_its_ground_state": "ferromagnetic, undecided", "qualified_as": {"highest phonon at Γ with LO–TO splitting": "the same as without the splitting, since it is a metal in PBEsol"}, "values": {"highest phonon at Γ without LO–TO splitting": 377, "highest phonon at Γ with LO–TO splitting": 377}, "vCPU_hours": 1.5, "longest_run": "Our DFT code, PBEsol DFPT Γ-point phonons with their ground state (14 atoms, 7×7×7 k-mesh, spin-polarised): 5.5 min on 16 vCPUs (Intel Xeon)"}, {"method": "PBEsol, harmonic, on the crystal relaxed again in that", "program": "our DFT code", "relaxed_again_from": "r²SCAN", "calculation": "harmonic phonons", "magnetic_order_of_its_ground_state": "ferromagnetic", "values": {"highest phonon at Γ without LO–TO splitting": 377}, "vCPU_hours": 8.6, "longest_run": "Our DFT code, PBEsol single point (28 atoms, 256 k-points, spin-polarised): 5.8 min on 16 vCPUs (Intel Xeon)"}, {"method": "revPBE", "program": "our DFT code", "structure_from": "revPBE", "calculation": "lattice dynamics at Γ", "magnetic_order_of_its_ground_state": "ferromagnetic", "qualified_as": {"highest phonon at Γ with LO–TO splitting": "the same as without the splitting, since it is a metal in revPBE"}, "values": {"highest phonon at Γ without LO–TO splitting": 349, "highest phonon at Γ with LO–TO splitting": 349}, "vCPU_hours": 0.78, "longest_run": "Our DFT code, revPBE DFPT Γ-point phonons with their ground state (14 atoms, 7×7×7 k-mesh, spin-polarised): 2.9 min on 16 vCPUs (AMD EPYC)"}, {"method": "RPBE", "program": "our DFT code", "structure_from": "RPBE", "calculation": "lattice dynamics at Γ", "magnetic_order_of_its_ground_state": "ferromagnetic", "values": {"highest phonon at Γ without LO–TO splitting": 345}, "vCPU_hours": 1.0, "longest_run": "Our DFT code, RPBE DFPT Γ-point phonons with their ground state (14 atoms, 7×7×7 k-mesh, spin-polarised): 3.8 min on 16 vCPUs (AMD EPYC)"}], "GGAs with dispersion forces": [{"method": "BEEF-vdW", "program": "VASP 6.6.1", "structure_from": "BEEF-vdW", "calculation": "lattice dynamics at Γ", "magnetic_order_of_its_ground_state": "ferromagnetic", "values": {"highest phonon at Γ without LO–TO splitting": 351}}, {"method": "optB86b-vdW", "program": "VASP 6.6.1", "structure_from": "optB86b-vdW", "calculation": "lattice dynamics at Γ", "magnetic_order_of_its_ground_state": "ferromagnetic", "qualified_as": {"highest phonon at Γ with LO–TO splitting": "the same as without the splitting, since it is a metal in optB86b-vdW"}, "values": {"highest phonon at Γ without LO–TO splitting": 371, "highest phonon at Γ with LO–TO splitting": 371}}, {"method": "optB88-vdW", "program": "VASP 6.6.1", "structure_from": "optB88-vdW", "calculation": "lattice dynamics at Γ", "magnetic_order_of_its_ground_state": "ferromagnetic", "qualified_as": {"highest phonon at Γ with LO–TO splitting": "the same as without the splitting, since it is a metal in optB88-vdW"}, "values": {"highest phonon at Γ without LO–TO splitting": 370, "highest phonon at Γ with LO–TO splitting": 370}}, {"method": "PBE+D3", "program": "our DFT code", "structure_from": "PBE+D3", "calculation": "lattice dynamics at Γ", "magnetic_order_of_its_ground_state": "ferromagnetic, undecided", "qualified_as": {"highest phonon at Γ with LO–TO splitting": "the same as without the splitting, since it is a metal in PBE+D3"}, "caution": "Some of these results are doubtful; see the notes after them.", "values": {"highest phonon at Γ without LO–TO splitting": 380, "highest phonon at Γ with LO–TO splitting": 380}, "vCPU_hours": 0.64, "longest_run": "Our DFT code, PBE+D3 DFPT Γ-point phonons with their ground state (14 atoms, 7×7×7 k-mesh, spin-polarised): 2.4 min on 16 vCPUs (AMD EPYC)"}, {"method": "rev-vdW-DF2", "program": "VASP 6.6.1", "structure_from": "rev-vdW-DF2", "calculation": "lattice dynamics at Γ", "magnetic_order_of_its_ground_state": "ferromagnetic, undecided", "qualified_as": {"highest phonon at Γ with LO–TO splitting": "the same as without the splitting, since it is a metal in rev-vdW-DF2"}, "values": {"highest phonon at Γ without LO–TO splitting": 370, "highest phonon at Γ with LO–TO splitting": 370}}, {"method": "revPBE+D3", "program": "our DFT code", "structure_from": "revPBE+D3", "calculation": "lattice dynamics at Γ", "magnetic_order_of_its_ground_state": "ferromagnetic, undecided", "qualified_as": {"highest phonon at Γ with LO–TO splitting": "the same as without the splitting, since it is a metal in revPBE+D3"}, "caution": "Some of these results are doubtful; see the notes after them.", "values": {"highest phonon at Γ without LO–TO splitting": 386, "highest phonon at Γ with LO–TO splitting": 386}, "vCPU_hours": 0.63, "longest_run": "Our DFT code, revPBE+D3 DFPT Γ-point phonons with their ground state (14 atoms, 7×7×7 k-mesh, spin-polarised): 2.4 min on 16 vCPUs (AMD EPYC)"}, {"method": "rVV10", "program": "VASP 6.6.1", "structure_from": "rVV10", "calculation": "lattice dynamics at Γ", "magnetic_order_of_its_ground_state": "ferromagnetic, undecided", "qualified_as": {"highest phonon at Γ with LO–TO splitting": "the same as without the splitting, since it is a metal in rVV10"}, "values": {"highest phonon at Γ without LO–TO splitting": 366, "highest phonon at Γ with LO–TO splitting": 366}}, {"method": "vdW-DF-cx", "program": "VASP 6.6.1", "structure_from": "vdW-DF-cx", "calculation": "lattice dynamics at Γ", "magnetic_order_of_its_ground_state": "ferromagnetic", "qualified_as": {"highest phonon at Γ with LO–TO splitting": "the same as without the splitting, since it is a metal in vdW-DF-cx"}, "values": {"highest phonon at Γ without LO–TO splitting": 376, "highest phonon at Γ with LO–TO splitting": 376}}, {"method": "vdW-DF2", "program": "VASP 6.6.1", "structure_from": "vdW-DF2", "calculation": "lattice dynamics at Γ", "magnetic_order_of_its_ground_state": "ferromagnetic, undecided", "values": {"highest phonon at Γ without LO–TO splitting": 344}}, {"method": "vdW-DF3-opt2", "program": "VASP 6.6.1", "structure_from": "vdW-DF3-opt2", "calculation": "lattice dynamics at Γ", "magnetic_order_of_its_ground_state": "ferromagnetic, undecided", "qualified_as": {"highest phonon at Γ with LO–TO splitting": "the same as without the splitting, since it is a metal in vdW-DF3-opt2"}, "values": {"highest phonon at Γ without LO–TO splitting": 369, "highest phonon at Γ with LO–TO splitting": 369}}], "meta-GGAs": [{"method": "LAK", "program": "VASP 6.6.1", "structure_from": "LAK", "calculation": "lattice dynamics at Γ", "magnetic_order_of_its_ground_state": "ferromagnetic", "values": {"highest phonon at Γ without LO–TO splitting": 373}}, {"method": "MS2", "program": "VASP 6.6.1", "structure_from": "MS2", "calculation": "lattice dynamics at Γ", "magnetic_order_of_its_ground_state": "ferromagnetic", "values": {"highest phonon at Γ without LO–TO splitting": 385}}, {"method": "OFR2", "program": "VASP 6.6.1", "structure_from": "OFR2", "calculation": "lattice dynamics at Γ", "magnetic_order_of_its_ground_state": "ferromagnetic, undecided", "values": {"highest phonon at Γ without LO–TO splitting": 385}}, {"method": "r²SCAN", "program": "our DFT code", "structure_from": "r²SCAN", "calculation": "lattice dynamics at Γ", "magnetic_order_of_its_ground_state": "ferromagnetic", "values": {"highest phonon at Γ without LO–TO splitting": 382}, "vCPU_hours": 0.22, "longest_run": "Our DFT code, r²SCAN finite-difference Γ-point phonons with their ground state (14 atoms, 5×5×5 k-mesh, spin-polarised): 50 s on 16 vCPUs (AMD EPYC)"}, {"method": "r²SCAN", "program": "our DFT code", "structure_from": "r²SCAN", "calculation": "the dielectric response", "magnetic_order_of_its_ground_state": "ferromagnetic", "qualified_as": {"highest phonon at Γ with LO–TO splitting": "with HSE06's ε∞", "TO phonon at Γ": "the highest polar mode's", "LO phonon at Γ": "the highest of several; with HSE06's ε∞"}, "values": {"highest phonon at Γ with LO–TO splitting": 382, "TO phonon at Γ": 358, "LO phonon at Γ": 376}, "vCPU_hours": 6.3, "longest_run": "Our DFT code, HSE06 DFPT permittivity and Born charges with their ground state (14 atoms, 3×3×3 k-mesh, 6×6×6 k-mesh for the field's response in a reduced basis, 2×2×2 k-mesh for the exact exchange in that response, spin-polarised): 7.2 min on 32 vCPUs (AMD EPYC)"}, {"method": "r²SCAN+D3", "program": "our DFT code", "structure_from": "r²SCAN+D3", "calculation": "lattice dynamics at Γ", "magnetic_order_of_its_ground_state": "ferromagnetic", "caution": "Some of these results are doubtful; see the notes after them.", "values": {"highest phonon at Γ without LO–TO splitting": 392}, "vCPU_hours": 0.22, "longest_run": "Our DFT code, r²SCAN+D3 finite-difference Γ-point phonons with their ground state (14 atoms, 5×5×5 k-mesh, spin-polarised): 50 s on 16 vCPUs (AMD EPYC)"}, {"method": "r²SCAN+D3", "program": "our DFT code", "structure_from": "r²SCAN+D3", "calculation": "the dielectric response", "magnetic_order_of_its_ground_state": "ferromagnetic", "qualified_as": {"highest phonon at Γ with LO–TO splitting": "with HSE06's ε∞", "TO phonon at Γ": "the highest polar mode's", "LO phonon at Γ": "the highest of several; with HSE06's ε∞"}, "caution": "Some of these results are doubtful; see the notes after them.", "values": {"highest phonon at Γ with LO–TO splitting": 392, "TO phonon at Γ": 367, "LO phonon at Γ": 384}, "vCPU_hours": 5.0, "longest_run": "Our DFT code, HSE06 DFPT permittivity and Born charges with their ground state (14 atoms, 3×3×3 k-mesh, 6×6×6 k-mesh for the field's response in a reduced basis, 2×2×2 k-mesh for the exact exchange in that response, spin-polarised): 5.9 min on 32 vCPUs (AMD EPYC)"}, {"method": "r²SCAN+D4", "program": "our DFT code", "structure_from": "r²SCAN+D4", "calculation": "lattice dynamics at Γ", "magnetic_order_of_its_ground_state": "ferromagnetic", "values": {"highest phonon at Γ without LO–TO splitting": 389}, "vCPU_hours": 0.29, "longest_run": "Our DFT code, r²SCAN+D4 finite-difference Γ-point phonons with their ground state (14 atoms, 5×5×5 k-mesh, spin-polarised): 66 s on 16 vCPUs (AMD EPYC)"}, {"method": "r²SCAN+D4", "program": "our DFT code", "structure_from": "r²SCAN+D4", "calculation": "the dielectric response", "magnetic_order_of_its_ground_state": "ferromagnetic", "qualified_as": {"highest phonon at Γ with LO–TO splitting": "with HSE06's ε∞", "TO phonon at Γ": "the highest polar mode's", "LO phonon at Γ": "the highest of several; with HSE06's ε∞"}, "values": {"highest phonon at Γ with LO–TO splitting": 389, "TO phonon at Γ": 364, "LO phonon at Γ": 381}, "vCPU_hours": 5.5, "longest_run": "Our DFT code, HSE06 DFPT permittivity and Born charges with their ground state (14 atoms, 3×3×3 k-mesh, 6×6×6 k-mesh for the field's response in a reduced basis, 2×2×2 k-mesh for the exact exchange in that response, spin-polarised): 8.0 min on 32 vCPUs (AMD EPYC)"}, {"method": "r²SCAN+rVV10", "program": "our DFT code", "structure_from": "r²SCAN+rVV10", "calculation": "lattice dynamics at Γ", "magnetic_order_of_its_ground_state": "ferromagnetic", "values": {"highest phonon at Γ without LO–TO splitting": 389}, "vCPU_hours": 0.69, "longest_run": "Our DFT code, r²SCAN+rVV10 finite-difference Γ-point phonons with their ground state (14 atoms, 5×5×5 k-mesh, spin-polarised): 2.6 min on 16 vCPUs (Intel Xeon)"}, {"method": "r²SCAN+rVV10", "program": "our DFT code", "structure_from": "r²SCAN+rVV10", "calculation": "the dielectric response", "magnetic_order_of_its_ground_state": "ferromagnetic", "qualified_as": {"highest phonon at Γ with LO–TO splitting": "with HSE06's ε∞", "TO phonon at Γ": "the highest polar mode's", "LO phonon at Γ": "the highest of several; with HSE06's ε∞"}, "values": {"highest phonon at Γ with LO–TO splitting": 389, "TO phonon at Γ": 365, "LO phonon at Γ": 382}, "vCPU_hours": 5.5, "longest_run": "Our DFT code, HSE06 DFPT permittivity and Born charges with their ground state (14 atoms, 3×3×3 k-mesh, 6×6×6 k-mesh for the field's response in a reduced basis, 2×2×2 k-mesh for the exact exchange in that response, spin-polarised): 7.2 min on 32 vCPUs (AMD EPYC)"}, {"method": "r²SCAN, harmonic", "program": "our DFT code", "structure_from": "r²SCAN", "calculation": "harmonic phonons", "magnetic_order_of_its_ground_state": "ferromagnetic", "qualified_as": {"highest phonon at Γ with LO–TO splitting": "with Born charges and ε∞ in PBEsol+U"}, "values": {"highest phonon at Γ without LO–TO splitting": 382, "highest phonon at Γ with LO–TO splitting": 382}, "vCPU_hours": 9.9, "longest_run": "Our DFT code, r²SCAN single point (28 atoms, 108 k-points, spin-polarised): 4.8 min on 16 vCPUs (Intel Xeon)"}, {"method": "SCAN", "program": "VASP 6.6.1", "structure_from": "SCAN", "calculation": "lattice dynamics at Γ", "magnetic_order_of_its_ground_state": "ferromagnetic", "values": {"highest phonon at Γ without LO–TO splitting": 385}}], "functionals with a Hubbard U": [{"method": "PBE+U", "program": "our DFT code", "structure_from": "PBE+U", "calculation": "lattice dynamics at Γ", "magnetic_order_of_its_ground_state": "ferromagnetic", "values": {"highest phonon at Γ without LO–TO splitting": 353}, "vCPU_hours": 0.71, "longest_run": "Our DFT code, PBE+U DFPT Γ-point phonons with their ground state (14 atoms, 5×5×5 k-mesh, spin-polarised): 2.6 min on 16 vCPUs (Intel Xeon)"}, {"method": "PBE+U", "program": "our DFT code", "structure_from": "PBE+U", "calculation": "the dielectric response", "magnetic_order_of_its_ground_state": "ferromagnetic", "qualified_as": {"TO phonon at Γ": "the highest polar mode's", "LO phonon at Γ": "the highest of several"}, "caution": "Some of these results are doubtful; see the notes after them.", "values": {"highest phonon at Γ with LO–TO splitting": 357, "TO phonon at Γ": 346, "LO phonon at Γ": 357}, "vCPU_hours": 0.92, "longest_run": "Our DFT code, PBE+U DFPT Γ-point phonons, permittivity and Born charges with their ground state (14 atoms, 5×5×5 k-mesh, 10×10×10 k-mesh for the field's response in a reduced basis, spin-polarised): 3.5 min on 16 vCPUs (AMD EPYC)", "notes_on_the_results": {"notes": ["The k-mesh may be coarse for the vibrations. It wasn't refined further, since a small error in their forces would change the static permittivity by under 4%.", "In PBE+U, whose gaps are usually too narrow, the least direct gap is only 0.63 eV, so ε∞, which screens the LO–TO splitting, may be too large."]}}], "hybrid functionals": [{"method": "B3LYP", "program": "our DFT code", "structure_from": "B3LYP", "calculation": "lattice dynamics at Γ", "magnetic_order_of_its_ground_state": "ferromagnetic", "values": {"highest phonon at Γ without LO–TO splitting": 372}, "vCPU_hours": 2.0, "longest_run": "Our DFT code, B3LYP DFPT Γ-point phonons with their ground state (14 atoms, 16 k-points, spin-polarised): 3.7 min on 32 vCPUs (AMD EPYC)"}, {"method": "HSE06", "program": "our DFT code", "structure_from": "HSE06", "calculation": "lattice dynamics at Γ", "magnetic_order_of_its_ground_state": "ferromagnetic", "values": {"highest phonon at Γ without LO–TO splitting": 386}, "vCPU_hours": 3.9, "longest_run": "Our DFT code, HSE06 DFPT Γ-point phonons with their ground state (14 atoms, 16 k-points, spin-polarised): 7.3 min on 32 vCPUs (AMD EPYC)"}, {"method": "HSE06", "program": "our DFT code", "structure_from": "HSE06", "calculation": "the dielectric response", "magnetic_order_of_its_ground_state": "ferromagnetic", "qualified_as": {"TO phonon at Γ": "the highest polar mode's", "LO phonon at Γ": "the highest of several"}, "values": {"highest phonon at Γ with LO–TO splitting": 387, "TO phonon at Γ": 368, "LO phonon at Γ": 387}, "vCPU_hours": 8.2, "longest_run": "Our DFT code, HSE06 DFPT permittivity and Born charges with their ground state (14 atoms, 3×3×3 k-mesh, 6×6×6 k-mesh for the field's response in a reduced basis, 2×2×2 k-mesh for the exact exchange in that response, spin-polarised): 7.4 min on 32 vCPUs (AMD EPYC)"}, {"method": "HSE06+D3", "program": "our DFT code", "structure_from": "HSE06+D3", "calculation": "lattice dynamics at Γ", "magnetic_order_of_its_ground_state": "ferromagnetic", "caution": "Some of these results are doubtful; see the notes after them.", "values": {"highest phonon at Γ without LO–TO splitting": 405}, "vCPU_hours": 1.8, "longest_run": "Our DFT code, HSE06+D3 DFPT Γ-point phonons with their ground state (14 atoms, 16 k-points, spin-polarised): 3.4 min on 32 vCPUs (AMD EPYC)"}, {"method": "HSE06+D3", "program": "our DFT code", "structure_from": "HSE06+D3", "calculation": "the dielectric response", "magnetic_order_of_its_ground_state": "ferromagnetic", "qualified_as": {"TO phonon at Γ": "the highest polar mode's", "LO phonon at Γ": "the highest of several"}, "caution": "Some of these results are doubtful; see the notes after them.", "values": {"highest phonon at Γ with LO–TO splitting": 405, "TO phonon at Γ": 386, "LO phonon at Γ": 402}, "vCPU_hours": 6.8, "longest_run": "Our DFT code, HSE06 DFPT permittivity and Born charges with their ground state (14 atoms, 3×3×3 k-mesh, 6×6×6 k-mesh for the field's response in a reduced basis, 2×2×2 k-mesh for the exact exchange in that response, spin-polarised): 8.9 min on 32 vCPUs (AMD EPYC)"}, {"method": "HSEsol", "program": "our DFT code", "structure_from": "HSEsol", "calculation": "lattice dynamics at Γ", "magnetic_order_of_its_ground_state": "ferromagnetic", "values": {"highest phonon at Γ without LO–TO splitting": 398}, "vCPU_hours": 2.0, "longest_run": "Our DFT code, HSEsol DFPT Γ-point phonons with their ground state (14 atoms, 16 k-points, spin-polarised): 3.7 min on 32 vCPUs (AMD EPYC)"}, {"method": "HSEsol", "program": "our DFT code", "structure_from": "HSEsol", "calculation": "the dielectric response", "magnetic_order_of_its_ground_state": "ferromagnetic", "qualified_as": {"TO phonon at Γ": "the highest polar mode's", "LO phonon at Γ": "the highest of several"}, "values": {"highest phonon at Γ with LO–TO splitting": 398, "TO phonon at Γ": 380, "LO phonon at Γ": 396}, "vCPU_hours": 5.5, "longest_run": "Our DFT code, HSEsol DFPT permittivity and Born charges with their ground state (14 atoms, 3×3×3 k-mesh, 6×6×6 k-mesh for the field's response in a reduced basis, 2×2×2 k-mesh for the exact exchange in that response, spin-polarised): 6.1 min on 32 vCPUs (AMD EPYC)"}, {"method": "PBE0", "program": "our DFT code", "structure_from": "PBE0", "calculation": "lattice dynamics at Γ", "magnetic_order_of_its_ground_state": "ferromagnetic", "values": {"highest phonon at Γ without LO–TO splitting": 389}, "vCPU_hours": 1.8, "longest_run": "Our DFT code, PBE0 DFPT Γ-point phonons with their ground state (14 atoms, 16 k-points, spin-polarised): 3.4 min on 32 vCPUs (AMD EPYC)"}, {"method": "r²SCAN0", "program": "our DFT code", "structure_from": "r²SCAN0", "calculation": "lattice dynamics at Γ", "magnetic_order_of_its_ground_state": "ferromagnetic", "values": {"highest phonon at Γ without LO–TO splitting": 400}, "vCPU_hours": 1.4, "longest_run": "Our DFT code, r²SCAN0 finite-difference Γ-point phonons with their ground state (14 atoms, 16 k-points, spin-polarised): 2.6 min on 32 vCPUs (AMD EPYC)"}, {"method": "r²SCANh", "program": "our DFT code", "structure_from": "r²SCANh", "calculation": "lattice dynamics at Γ", "magnetic_order_of_its_ground_state": "ferromagnetic", "values": {"highest phonon at Γ without LO–TO splitting": 390}, "vCPU_hours": 1.4, "longest_run": "Our DFT code, r²SCANh finite-difference Γ-point phonons with their ground state (14 atoms, 16 k-points, spin-polarised): 2.7 min on 32 vCPUs (AMD EPYC)"}]}, "without_a_value": [{"methods": ["harmonic phonons in a learned potential (potential: PET-MAD), on r²SCAN in our DFT code"], "why": "Our set-up doesn't run it: PET-MAD learned from calculations without spin."}, {"methods": ["harmonic phonons in a learned potential (potential: PET-OMAD), on r²SCAN in our DFT code"], "why": "Our set-up doesn't run it: PET-OMAD learned from calculations without spin."}, {"methods": ["the dielectric response, on PBE0 in our DFT code", "the dielectric response, on B3LYP in our DFT code"], "why": "It ran, and gave no value of this that we count. Its report says: This tool's values are printed only as calculated, and are too unsure to count as results. The response to a field didn't converge with the k-points of our usual mesh, nor with those of a finer one."}, {"methods": ["the dielectric response, on r²SCANh in our DFT code"], "why": "It ran, and gave no value of this that we count. Its report says: A magnet's response isn't set up here in r²SCANh."}, {"methods": ["the dielectric response, on r²SCAN0 in our DFT code"], "why": "It ran, and gave no value of this that we count. Its report says: A magnet's response isn't set up here in r²SCAN0."}, {"methods": ["the dielectric response, on PBEsol in our DFT code"], "why": "Our set-up doesn't run it: A permittivity needs an insulator, and this crystal has no gap, or almost none. That goes by its ground state in PBEsol, and not by the real crystal."}, {"methods": ["the dielectric response, on RPBE in our DFT code"], "why": "Our set-up doesn't run it: A permittivity needs an insulator, and this crystal has no gap, or almost none. That goes by its ground state in RPBE, and not by the real crystal."}, {"methods": ["the dielectric response, on revPBE in our DFT code"], "why": "Our set-up doesn't run it: A permittivity needs an insulator, and this crystal has no gap, or almost none. That goes by its ground state in revPBE, and not by the real crystal."}, {"methods": ["the dielectric response, on BLYP in our DFT code"], "why": "Our set-up doesn't run it: A permittivity needs an insulator, and this crystal has no gap, or almost none. That goes by its ground state in BLYP, and not by the real crystal."}, {"methods": ["the dielectric response, on revPBE+D3 in our DFT code"], "why": "Our set-up doesn't run it: A permittivity needs an insulator, and this crystal has no gap, or almost none. That goes by its ground state in revPBE+D3, and not by the real crystal."}, {"methods": ["the dielectric response, on PBE in our DFT code"], "why": "Our set-up doesn't run it: A permittivity needs an insulator, and this crystal has no gap, or almost none. That goes by its ground state in PBE, and not by the real crystal."}, {"methods": ["the dielectric response, on PBE+D3 in our DFT code"], "why": "Our set-up doesn't run it: A permittivity needs an insulator, and this crystal has no gap, or almost none. That goes by its ground state in PBE+D3, and not by the real crystal."}, {"methods": ["lattice dynamics at Γ, on revTPSS in VASP"], "why": "It gave no result. It was stopped before it finished."}, {"methods": ["lattice dynamics at Γ, on r²SCAN-L in VASP"], "why": "Our set-up doesn't run it: It has no ground state to start from. The electrons settled in another state when the bands were calculated."}], "notes_on_the_results": {"notes_on_several_methods": [{"methods": ["PBE+D3", "revPBE+D3", "r²SCAN+D3", "HSE06+D3"], "note": "D3's coefficients change steeply with this crystal's size, which may have given it a false cell, energy, modulus or magnetic order."}]}}